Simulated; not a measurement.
{"formula": "MgHg3Te4", "space_group": "P-43m", "property": "infrared spectrum", "method": {"name": "r²SCAN+rVV10, from the harmonic vibrations at Γ and the Born charges, with the response to a field in r²SCAN", "program": "dft", "known_error": "In our tests of r²SCAN on 200 measured infrared and Raman lines of 41 crystals, half of the frequencies were within 1.6% and nine in ten within 7%, soft ones worst, but no intensity was compared with a measurement."}, "notes": ["By symmetry, the optical modes are A1 + E, seen in Raman spectra alone; 4T2, seen in both Raman and infrared spectra; and 2T1, seen in neither.", "Only a few kinds of bond are examined in naming a mode's motion, so it may also stretch others.", "The lines are at their harmonic, transverse frequencies. Stability away from Γ wasn't calculated. Intensities are areas, averaged over directions and for a mole of the formula as it's written. A relative one has the largest as 100, and is null where symmetry forbids the line. Only the main shares of the kinetic energy are given.", "The remaining notes are on the crystal's structure and ground state.", "The ground state's two gaps alone don't show whether spin–orbit coupling has inverted the bands.", "With spin–orbit coupling a gap in r²SCAN+rVV10 is usually too narrow, unless the bands are inverted, so it needn't be nearer the real one than the gap without."], "caution": "Some of these results are doubtful; see the notes after them.", "values": {"infrared_active_lines": 4, "strongest_line_cm-1": 249, "its_intensity_km_per_mol": 548, "total_intensity_km_per_mol": 1402, "highest_polar_longitudinal_frequency_cm-1": 256, "lines": [{"frequency_cm-1": 10, "symmetry": "T1", "relative_intensity": null, "raman_active": false, "kinetic_energy": "Hg 78%, Te 22%"}, {"frequency_cm-1": 27, "symmetry": "T2", "relative_intensity": 5, "raman_active": true, "kinetic_energy": "Hg 52%, Te 40%"}, {"frequency_cm-1": 100, "symmetry": "T2", "relative_intensity": 72, "raman_active": true, "kinetic_energy": "Hg 66%, Te 32%", "motion": "stretches Hg–Te"}, {"frequency_cm-1": 120, "symmetry": "T2", "relative_intensity": 79, "raman_active": true, "kinetic_energy": "Te 71%, Hg 28%", "motion": "stretches Hg–Te"}, {"frequency_cm-1": 127, "symmetry": "A1", "relative_intensity": null, "raman_active": true, "kinetic_energy": "Te 100%"}, {"frequency_cm-1": 129, "symmetry": "E", "relative_intensity": null, "raman_active": true, "kinetic_energy": "Te 100%", "motion": "stretches Hg–Te"}, {"frequency_cm-1": 133, "symmetry": "T1", "relative_intensity": null, "raman_active": false, "kinetic_energy": "Te 78%, Hg 22%", "motion": "stretches Hg–Te"}, {"frequency_cm-1": 249, "symmetry": "T2", "relative_intensity": 100, "raman_active": true, "kinetic_energy": "Mg 88%", "motion": "stretches Mg–Te"}]}, "structure": {"cell": {"a": 6.504}, "sites": [["Mg", "1a", 0, 0, 0], ["Hg", "3c", 0, 0.5, 0.5], ["Te", "4e", 0.2473, 0.2473, 0.2473]], "relaxed_in": "r²SCAN+rVV10", "starting_structure": "a calculated one, made by putting other elements into a structure from the Materials Project or the Crystallography Open Database and relaxing it with the learned potential PET-OMat"}, "ground_state": {"method": "r²SCAN+rVV10", "program": "dft", "energy_above_hull_meV_per_atom": 13, "magnetic_order": "none"}, "notes_on_the_results": {"notes": ["The Born charges, as means over directions and each element's atoms, are 1.84 for Mg, 2.87 for Hg and −2.62 for Te. A flat surface's strongest phonon polariton, at which the permittivity is −1, lies at 256 cm⁻¹.", "The lowest vibration at Γ, at 10 cm⁻¹, is too near zero to tell whether the crystal would distort.", "Spin–orbit coupling more than halves the gap in r²SCAN+rVV10, so these values, which leave it out, may be far off.", "The remaining notes are on the crystal's structure and ground state.", "In r²SCAN+rVV10, a gap as narrow as this crystal's is often half the real one, or less."]}, "run_times": {"this_property": ["r²SCAN+rVV10 finite-difference Γ-point phonons with their ground state (8 atoms, 128 k-points): 2.8 min on 4 vCPUs (Intel Xeon Platinum 8488C).", "r²SCAN DFPT permittivity and Born charges with their ground state (8 atoms, 128 k-points, further k-points of its own for the field's response): 3.0 min on 4 vCPUs (Intel Xeon Platinum 8488C).", "Together these used 23 vCPU-minutes."]}}